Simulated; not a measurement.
{"formula": "ScSnF7", "space_group": "P2_1/c", "property": "band gap", "method": {"name": "HSE06, without phonons or spin–orbit coupling, but for the values that name the coupling", "program": "dft"}, "notes": ["The change that spin–orbit coupling makes to the gap is from HSE06 made self-consistent with it.", "Coordinates of k are in the reciprocal axes of the conventional cell."], "structure": {"cell": {"a": 8.481, "b": 5.375, "c": 11.512, "beta": 116.64}, "sites": [["Sc", "4e", 0.1828, 0.2412, 0.266], ["Sn", "4e", 0.2701, 0.7391, 0.0436], ["F", "4e", 0.0129, 0.7471, 0.9451], ["F", "4e", 0.0255, 0.5753, 0.7352], ["F", "4e", 0.254, 0.5302, 0.1801], ["F", "4e", 0.2731, 0.0211, 0.1539], ["F", "4e", 0.2647, 0.0735, 0.4502], ["F", "4e", 0.2942, 0.546, 0.4152], ["F", "4e", 0.4732, 0.2148, 0.3615]], "relaxed_in": "r²SCAN", "starting_structure": "a guess, made by putting other elements into another crystal's structure, and relaxing or resizing it with learned potentials"}, "values": {"band_gap_eV": 7.68, "gap_type": "direct", "valence_top_at": "Γ", "conduction_bottom_at": "Γ", "least_direct_gap_eV": 7.68, "band_gap_with_spin_orbit_eV": 7.67, "least_direct_gap_with_spin_orbit_eV": 7.67}, "ground_state": {"method": "r²SCAN", "program": "dft", "energy_above_hull_meV_per_atom": 0, "band_gap_eV": 6.22, "band_gap_with_spin_orbit_eV": 6.22, "magnetic_order": "none"}, "notes_on_the_results": {"notes": ["The valence bands are as high at the zone-boundary point k = (0.5, 0, 0), to within 0.01 eV."], "on_the_method": {"known_error": "In our tests on 19 halides to which it gave over 6 eV, HSE06 was 2 eV narrower than the measured gap on average."}}, "run_times": {"this_property": ["HSE06 single point with band energies, 2 runs (36 atoms, 12 k-points): 24 s (bands at 7 k-points) and 32 s (bands at 1 k-point) on 16 vCPUs.", "HSE06+SOC single point with band energies (36 atoms, 12 k-points, bands at 1 k-point): 92 s on 32 vCPUs (AMD EPYC).", "Together these used 64 vCPU-minutes."]}}